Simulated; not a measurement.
{"formula": "CaV2O6", "space_group": "C2/m", "property": "point defect", "of": {"defect": "Nd on Ca's site"}, "method": {"name": "HSE06 supercell at one k-point, with the atoms held where r²SCAN left them after a search in PBEsol, and corrected for its size, with the 4f electrons of Nd held in the core, as many as Nd³⁺ has", "program": "VASP 6.6.1, with our DFT code for the band gap and the permittivities, and pydefect 0.10.1 for the correction", "known_error": "This sort of defect wasn't checked systematically, but donors' levels deeper than 0.1 eV were 0.3 eV from measured ones on average, and anion vacancies' 0.5 eV; any level at which the 4f shell of Nd gains or loses an electron is missing, and so is any charge that needs one."}, "notes": ["Charges from +1 to −1 were calculated, in a supercell of 54 atoms whose images lie 9.5 Å apart. There, at one mean-value k-point, away from Γ, VASP relaxed eight defect structures with PBEsol, and then, with r²SCAN, the best at each charge that the defect held. A relaxation stops, often at its first step in the second functional, once it is predicted to gain under 4 meV more in the first or 8 meV in the second, and that gain is counted. One that runs out of steps may have up to 50 meV left. The size correction (after Kumagai and Oba) uses a static permittivity of 7.4 to 17.5 by axis.", "The 4f electrons of Nd are held in the core, so any band edge, level or trapping that they would bring is left out.", "Only the nearest neighbours are listed, so longer bonds may be left out.", "In such a compound of V, HSE06's gap may be too wide as well as too narrow, and the levels' depths err with it.", "The remaining notes are on the crystal's structure and ground state.", "In our tests on thirteen oxides of pentavalent V, the gap in r²SCAN was from 13% narrower than the measured one to 30% wider, and more often wider."], "caution": "Some of these results are doubtful; see the notes after them.", "structure": {"cell": {"a": 10.114, "b": 3.636, "c": 7.131, "beta": 103.5}, "sites": [["Ca", "2a", 0, 0, 0], ["V", "4i", 0.2362, 0, 0.6712], ["O", "4i", 0.0902, 0, 0.7284], ["O", "4i", 0.246, 0, 0.3964], ["O", "4i", 0.3601, 0, 0.874]], "relaxed_in": "r²SCAN", "starting_structure": "a calculated one from the Materials Project"}, "values": {"host_band_gap_eV": 4.51, "stable_charges": [1, 0], "transition_levels": [{"charges": "+1/0", "above_valence_band_eV": 3.64, "below_conduction_band_eV": 0.87}]}, "ground_state": {"method": "r²SCAN", "program": "our DFT code", "energy_above_hull_meV_per_atom": 0, "magnetic_order": "none"}, "notes_on_the_results": {"notes": ["VASP then ran HSE06 on two of the defect's structures and on the perfect cell, with the atoms held. Those are the states that were stable in r²SCAN or might become so, and the hybrid hasn't tested any other charge. The valence-band top is the perfect cell's highest level, moved by r²SCAN's step from its k-point to the true top, and the gap of 4.5 eV is HSE06's by our DFT code.", "As the Fermi level rises through the gap, the defect's charge goes from +1 to 0. (+1/0) lies 3.64 eV above the valence-band top and 0.87 eV below the conduction-band bottom. No negative state was found to be stable in the gap.", "Counting from the valence-band top, the study from r²SCAN's energies, in the same gap, has (+1/0) at 3.44 eV.", "At a charge of +1, it has 6 O at 2.37 Å, where Ca had 6 O at 2.34 Å. At a charge of 0, with one unpaired electron and 67% of the atoms' spin on one V, it has 6 O at 2.37 Å, where Ca had 6 O at 2.34 Å.", "At a charge of 0, HSE06 leaves a force of 3.2 eV/Å, net of any in the perfect cell, on an atom, so that state might gain up to some tenths of an eV by relaxing.", "The remaining notes are on the crystal's structure and ground state.", "Only estimates put some other structures of this formula higher, so one may still be lower. They rest partly on stored DFT results in our DFT code's r²SCAN and our DFT code's r²SCAN+rVV10, shifted by a fit to the scale of our DFT code's r²SCAN, and partly on a structure that a learned potential relaxed, and DFT didn't."]}, "run_times": {"this_property": ["Our DFT code, r²SCAN single point (9 atoms, 100 k-points): 4 s on 4 vCPUs (AMD EPYC 9R45).", "Our DFT code, HSE06 single point with band energies (9 atoms, 50 k-points, bands at 4 k-points): 35 s on 16 vCPUs (AMD EPYC).", "Our DFT code, r²SCAN single point with band energies (9 atoms, 162 k-points, bands at 4 k-points): 9 s on 4 vCPUs (AMD EPYC).", "Our DFT code, r²SCAN DFPT Γ-point phonons, permittivity and Born charges with their ground state (9 atoms, 100 k-points, 100-point k-mesh for the density and further k-points of its own for the field's response): 62 s on 4 vCPUs (Intel Xeon Platinum 8488C).", "pydefect, finite-size charge corrections, 9 runs: 2 to 4 s each on 4 vCPUs (AMD EPYC), summing to 21 s.", "Its runs, timed or not, include those on the perfect crystal, and the semilocal search for the defect's structures."]}}